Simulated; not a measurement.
{"material": "amorphous Al₆₀Si₃₂Y₈ oxide", "family": "silicate glasses and oxynitrides", "design": {"base": "Al", "second": "Si", "second_percent": 32, "third": "Y", "third_percent": 8, "fourth": null, "fourth_percent": 0, "nitrogen": 0}, "nominal_atomic_percent": {"Al": 22.56, "O": 62.41, "Si": 12.03, "Y": 3.01}, "method": "One cell of this glass, which learned potentials quenched from the melt and DFT then relaxed. One cell's values scatter about the glass's. Springs kept the hot anions from pairing. So fast a quench leaves more disorder than a real glass has, and the composition may really crystallise or unmix. VASP then calculated the cells in r²SCAN+rVV10 at one k-point, without spin. A cell counts as relaxed if no force is over 0.15 eV/Å. A learned potential proposes how the ions follow a strain or a field, and directions in which it slides are pinned. That can leave one cell's modulus a fifth too high. The moduli are Voigt's averages, an upper bound. Neighbours are counted within 1.32 times the cation's usual distance to its three nearest anions, and their means are over the cations. The mean bond length averages each kind of bond's median. The formation energy is from the elements' crystals and molecules, whose runs had their own cutoff and k-meshes, with no correction. The electrons' responses are plain r²SCAN's. The spectrum is of independent electrons on a finer mesh, with the empty bands raised by HSE06's shift. Tauc's line is fitted where α is 30,000 to 200,000 per cm, and no gap is given where it ends well below the cells' lowest transitions. The index is at 633 nm, from ε∞ in a finite field, with that spectrum's dispersion.", "check_against_measurements": {"summary": "Against measurements on dense films and bulk glasses of oxides and oxynitrides, this method's mean error, and its root-mean-square error in a change, were: density 1% low and 5% (45 cases); Young's modulus 18% low and 21% (29 cases); index 1% high and 3% (34 cases); dielectric constant κ 3% low and 37% (76 cases); Tauc gap 13% low and 23% (31 cases, and 1 with no value). Over amorphous materials of all sorts, they were 1% high and 2% for 50 bond lengths, and 1% high and 13% for 53 coordination numbers. No formation energy or thermal conductivity was compared.", "properties": {"density": {"bar": "met", "least_change_taken_as_resolved": "12%"}, "Young's modulus": {"bar": "missed, with an error in a change of 21% (23% among films), against a bar of 11% and 64% for predicting no change", "least_change_taken_as_resolved": "26%"}, "refractive index": {"bar": "missed, with an error in a change of 4.1% among films, against a bar of 3.5% and 19% for predicting no change", "least_change_taken_as_resolved": "7%"}, "dielectric constant κ": {"bar": "missed, with an error in a change of 37% (45% among films), against a bar of 15% and 90% for predicting no change", "least_change_taken_as_resolved": "45%"}, "Tauc gap": {"bar": "missed, with an error in a change of 23%, against a bar of 9% and 39% for predicting no change", "least_change_taken_as_resolved": "26%"}, "mean bond length": {"bar": "missed, with an error in a change of 2.7% among films, against a bar of 2% and 22% for predicting no change", "least_change_taken_as_resolved": "4%"}, "mean coordination number": {"bar": "missed, with an error in a change of 13% (15% among films), against a bar of 10% and 69% for predicting no change", "least_change_taken_as_resolved": "17%"}}}, "atoms_in_the_cell": {"Al": 23, "O": 63, "Si": 12, "Y": 3}, "density_g_per_cm3": 3.055, "youngs_modulus_gpa": 95.171, "mean_coordination": 4.395, "mean_bond_length_angstrom": 1.806, "formation_energy_ev_per_atom": -3.147, "static_dielectric_constant": 7.658, "refractive_index": 1.641, "tauc_gap_ev": 6.227, "bulk_modulus_gpa": 80.115, "shear_modulus_gpa": 36.548, "electronic_dielectric_constant": 2.653, "hse06_gap_between_levels_at_gamma_ev": 5.423, "failures": [], "structure_from_the_learned_potential": {"cubic_cell_side_angstrom": 10.677, "positions_angstrom": {"Al": [[0.218, 4.312, 5.861], [1.243, 0.891, 9.403], [7.123, 3.574, 1.635], [5.593, 2.877, 6.74], [0.836, 1.332, 1.662], [3.297, 4.683, 5.906], [9.812, 1.283, 6.936], [2.228, 7.156, 6.716], [4.753, 7.898, 0.148], [0.131, 7.126, 1.207], [9.784, 2.762, 3.397], [9.283, 10.125, 0.274], [5.079, 10.614, 4.661], [4.664, 1.888, 2.089], [2.919, 10.332, 0.744], [2.764, 3.069, 10.602], [2.768, 10.385, 6.571], [4.035, 8.288, 2.971], [9.79, 10.241, 4.189], [2.578, 2.784, 7.787], [1.466, 8.473, 8.95], [9.498, 9.578, 7.727], [4.763, 6.541, 8.115]], "O": [[8.746, 9.409, 9.374], [10.592, 0.595, 0.278], [0.122, 4.035, 4.119], [6.139, 3.372, 5.203], [8.602, 7.962, 6.88], [9.645, 10.486, 5.99], [10.602, 0.309, 8.226], [2.243, 8.812, 7.336], [6.775, 4.994, 2.499], [1.539, 2.76, 9.23], [10.577, 8.088, 8.088], [1.752, 6.433, 8.324], [1.331, 7.371, 10.532], [3.703, 3.204, 1.502], [6.686, 8.138, 5.215], [3.709, 7.259, 9.538], [4.668, 6.696, 2.804], [2.469, 4.951, 0.008], [6.302, 2.37, 2.676], [6.548, 0.783, 4.712], [5.471, 9.33, 3.403], [5.565, 1.221, 7.107], [1.913, 0.309, 5.109], [4.036, 0.956, 3.56], [5.935, 9.066, 10.326], [4.291, 9.889, 5.954], [1.771, 4.121, 6.641], [1.085, 6.776, 2.659], [10.232, 1.02, 3.097], [9.443, 3.535, 9.959], [0.594, 3.198, 1.261], [1.223, 6.748, 5.361], [3.355, 4.629, 4.247], [10.123, 2.94, 6.68], [3.698, 8.747, 1.256], [4.002, 3.442, 6.904], [7.207, 7.529, 2.643], [10.006, 5.598, 0.873], [8.692, 6.253, 8.907], [4.897, 0.498, 0.917], [6.481, 3.526, 8.13], [7.207, 9.891, 7.285], [4.128, 2.925, 9.439], [6.456, 0.76, 9.446], [2.313, 1.32, 0.366], [5.154, 5.296, 9.181], [5.969, 6.701, 0.602], [1.989, 10.512, 2.325], [9.656, 8.425, 0.91], [1.806, 2.157, 3.107], [8.424, 2.565, 4.403], [6.129, 7.531, 7.789], [3.778, 6.275, 6.675], [2.019, 9.862, 9.885], [0.11, 8.829, 4.02], [6.443, 3.493, 0.068], [7.665, 10.545, 0.915], [8.881, 3.363, 1.851], [8.203, 1.551, 7.667], [2.455, 1.001, 7.739], [9.888, 5.532, 6.804], [8.237, 9.691, 3.647], [2.728, 8.358, 4.041]], "Si": [[6.111, 6.376, 2.218], [6.831, 0.692, 7.882], [6.874, 2.276, 4.292], [7.016, 8.727, 3.719], [1.242, 7.721, 4.017], [2.328, 6.261, 9.831], [6.995, 8.377, 6.759], [2.369, 0.768, 3.662], [9.537, 6.845, 7.67], [6.265, 10.607, 0.124], [5.515, 3.77, 9.465], [9.947, 3.982, 0.705]], "Y": [[8.666, 3.874, 8.112], [7.902, 7.63, 10.436], [2.085, 4.4, 2.717]]}}, "structure_relaxed_by_dft": {"cubic_cell_side_angstrom": 10.666, "positions_angstrom": {"Al": [[0.212, 4.301, 5.854], [1.243, 0.895, 9.402], [7.116, 3.556, 1.632], [5.593, 2.88, 6.727], [0.843, 1.332, 1.658], [3.289, 4.677, 5.896], [9.805, 1.276, 6.933], [2.213, 7.151, 6.713], [4.75, 7.881, 0.144], [0.137, 7.124, 1.209], [9.781, 2.758, 3.388], [9.273, 10.119, 0.285], [5.071, 10.592, 4.665], [4.657, 1.88, 2.096], [2.923, 10.322, 0.742], [2.761, 3.066, 10.594], [2.768, 10.371, 6.583], [4.034, 8.28, 2.962], [9.78, 10.239, 4.182], [2.582, 2.783, 7.787], [1.463, 8.479, 8.954], [9.486, 9.564, 7.726], [4.744, 6.544, 8.097]], "O": [[8.739, 9.409, 9.374], [10.584, 0.6, 0.277], [0.118, 4.035, 4.112], [6.137, 3.366, 5.188], [8.596, 7.956, 6.881], [9.636, 10.468, 5.988], [10.597, 0.306, 8.221], [2.241, 8.802, 7.341], [6.781, 4.981, 2.494], [1.532, 2.763, 9.225], [10.572, 8.076, 8.091], [1.746, 6.403, 8.309], [1.322, 7.364, 10.515], [3.701, 3.197, 1.503], [6.69, 8.126, 5.199], [3.694, 7.262, 9.52], [4.658, 6.688, 2.783], [2.458, 4.941, 0.02], [6.295, 2.356, 2.671], [6.537, 0.772, 4.714], [5.464, 9.321, 3.4], [5.556, 1.226, 7.103], [1.915, 0.306, 5.12], [4.036, 0.957, 3.57], [5.937, 9.051, 10.328], [4.292, 9.867, 5.965], [1.767, 4.109, 6.631], [1.104, 6.772, 2.648], [10.232, 1.018, 3.093], [9.421, 3.524, 9.956], [0.593, 3.191, 1.264], [1.211, 6.765, 5.355], [3.353, 4.647, 4.236], [10.112, 2.933, 6.672], [3.694, 8.735, 1.25], [3.997, 3.433, 6.882], [7.199, 7.525, 2.618], [9.998, 5.596, 0.875], [8.686, 6.24, 8.898], [4.89, 0.496, 0.925], [6.473, 3.538, 8.114], [7.198, 9.879, 7.284], [4.116, 2.918, 9.418], [6.445, 0.765, 9.444], [2.312, 1.323, 0.369], [5.103, 5.29, 9.161], [5.968, 6.677, 0.585], [1.997, 10.506, 2.323], [9.653, 8.424, 0.917], [1.808, 2.157, 3.115], [8.423, 2.541, 4.39], [6.122, 7.512, 7.774], [3.761, 6.27, 6.659], [2.019, 9.861, 9.88], [0.111, 8.832, 3.988], [6.428, 3.506, 0.067], [7.659, 10.549, 0.927], [8.872, 3.357, 1.854], [8.196, 1.548, 7.659], [2.46, 1.001, 7.742], [9.877, 5.526, 6.784], [8.232, 9.69, 3.634], [2.733, 8.363, 4.039]], "Si": [[6.106, 6.358, 2.204], [6.822, 0.691, 7.88], [6.872, 2.261, 4.282], [7.015, 8.721, 3.701], [1.244, 7.723, 4.005], [2.32, 6.246, 9.817], [6.987, 8.37, 6.747], [2.367, 0.765, 3.671], [9.536, 6.835, 7.661], [6.26, 10.594, 0.131], [5.5, 3.772, 9.448], [9.936, 3.978, 0.709]], "Y": [[8.662, 3.879, 8.105], [7.905, 7.617, 10.433], [2.087, 4.404, 2.707]]}}, "run_times": ["melt and quench on the learned potential PET-MAD-S 1.6 (with VASP's single points, to correct its pressure), 6 runs (96 to 101 atoms): 4,773 to 7,617 s each on 4 vCPUs (AMD EPYC).", "r²SCAN+rVV10 relaxation in VASP, 6 runs (96 to 101 atoms): 273 to 449 s each on 16 vCPUs (AMD EPYC, Intel Xeon).", "r²SCAN response to a field in VASP, 4 runs (96 to 101 atoms): 503 to 1,312 s each on 16 vCPUs (AMD EPYC, Intel Xeon).", "r²SCAN+rVV10 force constants in VASP, 4 runs (96 to 101 atoms): 368 to 508 s each on 16 vCPUs (AMD EPYC, Intel Xeon).", "r²SCAN+rVV10 elastic constants in VASP, 6 runs (96 to 101 atoms): 728 to 1,159 s each on 16 vCPUs (AMD EPYC, Intel Xeon).", "HSE06 levels in VASP, 4 runs (96 to 101 atoms): 94 to 185 s each on 16 vCPUs (AMD EPYC, Intel Xeon).", "r²SCAN optical spectrum in VASP, 4 runs (96 to 101 atoms): 373 to 647 s each on 16 vCPUs (AMD EPYC, Intel Xeon)."]}